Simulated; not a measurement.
{"formula": "NaAg2", "space_group": "Fd-3m", "property": "Seebeck coefficient against doping and temperature", "of": {"carriers": "holes"}, "method": {"name": "Boltzmann equation at a constant relaxation time, on r²SCAN's bands with spin–orbit coupling", "program": "The DFT code and BoltzTraP2 26.3.1", "known_error": "In our tests on six undoped semimetals at 300 K, it had the wrong sign in four, and missed the measured coefficients by 9 to 177 μV/K. In later tests with the DFT code on ScAs and WSi₂, whose bands overlap by over 1 eV, it had the right signs, and missed their small coefficients by up to 7 μV/K. Our only test on a doped crystal whose bands overlap by over 0.1 eV in r²SCAN was Cu₃SbSe₄, which is really a semiconductor, and there it missed measured coefficients by up to 340 μV/K."}, "notes": ["Each mass is that of one parabolic band with as many holes and the same conductivity or Seebeck coefficient. Those are of the holes alone, and count the undoped crystal's own among them.", "While one sign of carrier conducts, the coefficient depends on how the relaxation time changes with energy, and not on its length. The second set of values has scattering in proportion to the density of states, which in doped crystals missed measurements by more, nearly always falling short, and sometimes had the wrong sign. Among undoped semimetals it had the measured sign in CoSi, NbP, NbAs, TaAs and ScAs, but on r²SCAN's bands not in Fe₂VAl.", "Doping only moves the Fermi level in the static crystal's bands, which is crude at 10²¹ per cm³. Phonon drag and polarons are left out, and whether the crystal can be so doped or so heated isn't calculated."], "caution": "Some of these results are doubtful; see the notes after them.", "values": {"seebeck_coefficient_microvolt_per_K": null}, "structure": {"origin_choice": 2, "cell": {"a": 7.916}, "sites": [["Na", "8a", 0.125, 0.125, 0.125], ["Ag", "16d", 0.5, 0.5, 0.5]], "relaxed_in": "r²SCAN", "starting_structure": "a measured one from the Crystallography Open Database"}, "ground_state": {"method": "r²SCAN", "program": "dft", "energy_above_hull_meV_per_atom": 0, "magnetic_order": "none"}, "notes_on_the_results": {"notes": ["The interpolation misses further points by about 17 meV, which is more than our check allows. So the figures are only a guide, and aren't counted as this crystal's values.", "The undoped crystal's own electrons and holes change the coefficient by 10 μV/K or more up to 10²¹ per cm³ at 300 K, up to 10²¹ at 600 K and up to 10²¹ at 900 K, and the second set's often at heavier doping and lower temperature too. Those values, of which some even have their sign reversed, hang on the overlap, and on giving electrons and holes the same relaxation time. r²SCAN can close a real gap.", "The bands have an overlap of 2.46 eV, against an overlap of 2.51 eV without spin–orbit coupling. A narrow gap or an overlap can change much with the method, and these results with it.", "Within 0.3 eV of their top, the valence bands have maxima at Γ (one valley).", "BoltzTraP2 interpolated the bands from 607 k-points that symmetry leaves distinct, and misses further points in and around the overlap by about 17 meV.", "If the real crystal has a gap, even HSE06 may leave it too narrow or closed, since the structure was relaxed without one, which can move the bonds that set it.", "The undoped values hang on the overlap, and the coefficient above all on the assumption that electrons and holes have the same relaxation time. At 300, 600 and 900 K the two sets disagree even in its sign, so the bands alone don't settle it.", "No doping that was calculated gives the coefficient the carriers' own sign, so they have no power factor.", "The remaining notes are on the crystal's structure and ground state.", "Learned potentials relaxed some other structures of this formula and put them higher, and DFT didn't calculate them, so one may still be lower."]}, "run_times": {"this_property": ["r²SCAN+SOC single point with band energies, 4 runs (6 atoms, 432 k-points): from 6 s (bands at 20 k-points) to 23 s (bands at 254 k-points) on 16 vCPUs (AMD EPYC), summing to 58 s.", "BoltzTraP2, band interpolation and Boltzmann transport (6 atoms, 6 bands, 607 irreducible k-points): 21 s on 4 vCPUs (AMD EPYC).", "BoltzTraP2, band interpolation and search for valleys (6 atoms, 6 bands, 607 irreducible k-points): 18 s on 4 vCPUs (AMD EPYC).", "Together these used 18 vCPU-minutes."]}}